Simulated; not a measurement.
{"formula": "Sr2MgPd4Ga3", "space_group": "P-4m2", "property": "relaxed structure and formation energy", "method": {"name": "r²SCAN", "program": "dft", "known_error": "On alloys and other crystals with few anions or none in our tests, it missed measured formation enthalpies by 0.05 eV per atom and volumes by 1.5% on average. Its competing phases and elements may have used any of our builds. Put on one zero, their energies agreed within 0.13 meV per atom in nine of ten, but about one magnetic run in fifty ended in another state."}, "notes": ["A learned potential took the relaxation's first steps, and DFT finished it. No distortion of lower symmetry was looked for, except any that an order of spins or orbitals brings, so the crystal may be unstable against one.", "The hull is built from a list of measured and predicted phases of these elements, in the same method. Most of those were relaxed by a learned potential and then loosely by DFT, which in a few left the potential's cell as it was.", "In our tests the cohesive energies of 22 transition metals missed by 0.4 eV per atom on average, and a compound carries its elements' errors in proportion.", "The states at the Fermi level are averaged over about 0.1 eV.", "A label such as Pd1 counts that element's sites, in the structure's order.", "Our list of phases has no other structure of this formula, so none was compared."], "structure": {"cell": {"a": 4.421, "c": 10.415}, "sites": [["Sr", "2g", 0, 0.5, 0.2605], ["Mg", "1a", 0, 0, 0], ["Pd", "1c", 0.5, 0.5, 0.5], ["Pd", "1d", 0, 0, 0.5], ["Pd", "2g", 0, 0.5, 0.8622], ["Ga", "1b", 0.5, 0.5, 0], ["Ga", "2g", 0, 0.5, 0.6182]], "relaxed_in": "r²SCAN", "before_relaxation": {"source": "a calculated one from the Alexandria database", "space_group": "P-4m2", "cell": {"a": 4.422, "c": 10.645}, "sites": [["Sr", "2g", 0, 0.5, 0.2585], ["Mg", "1a", 0, 0, 0], ["Pd", "1c", 0.5, 0.5, 0.5], ["Pd", "1d", 0, 0, 0.5], ["Pd", "2g", 0, 0.5, 0.8617], ["Ga", "1b", 0.5, 0.5, 0], ["Ga", "2g", 0, 0.5, 0.6217]]}}, "values": {"formation_energy_eV_per_atom": -0.73, "energy_above_hull_meV_per_atom": 14, "cohesive_energy_eV_per_atom": 3.75, "band_gap_eV": 0.0, "states_at_fermi_level_per_eV_per_atom": 0.49, "unenhanced_sommerfeld_coefficient_mJ_per_K2_per_mol_of_atoms": 1.15, "density_g_per_cm3": 6.81, "volume_Å3_per_atom": 20.36, "magnetic_order": "none", "dimensions_of_bonding": 3, "is_polar": false, "nearest_neighbours_Å": {"Pd–Ga": 2.53, "Mg–Pd": 2.64, "Sr–Pd": 3.33}, "neighbours": {"Sr": "8 Pd (4 at 3.33 and 4 at 3.38 Å), 6 Ga (4 at 3.37 and 2 at 3.50 Å) and 2 Mg at 3.50 Å", "Mg": "4 Pd at 2.64 Å, 4 Ga at 3.13 Å and 4 Sr at 3.50 Å [distorted cuboctahedron]", "Pd1 and Pd2": "4 Ga at 2.53 Å, 4 Pd at 3.13 Å and 4 Sr at 3.33 Å [distorted cuboctahedron]", "Pd3": "3 Ga (1 at 2.54 and 2 at 2.64 Å), 2 Mg at 2.64 Å and 4 Sr at 3.38 Å", "Ga1": "4 Pd at 2.64 Å, 4 Mg at 3.13 Å and 4 Sr at 3.50 Å [distorted cuboctahedron]", "Ga2": "5 Pd (4 at 2.53 and 1 at 2.54 Å) and 4 Sr at 3.37 Å"}, "shortest_distances_of_other_pairs_Å": {"Ga–Ga": 3.98}, "lowest_mixture_of_other_formulas": [{"formula": "SrPd3Ga2", "space_group": "P6/mmm", "share_of_atoms": 0.4, "formation_energy_eV_per_atom": -0.812, "structure_is_from": "OQMD"}, {"formula": "SrPdGa", "space_group": "P2_1/c", "share_of_atoms": 0.3, "formation_energy_eV_per_atom": -0.72, "structure_is_by_analogy": true}, {"formula": "MgPd", "space_group": "Pm-3m", "share_of_atoms": 0.2, "formation_energy_eV_per_atom": -0.717, "structure_is_from": "the Materials Project"}, {"formula": "SrGa2", "space_group": "P6/mmm", "share_of_atoms": 0.1, "formation_energy_eV_per_atom": -0.602, "structure_is_from": "the Materials Project"}], "energy_above_that_mixture_meV_per_atom": 14}, "notes_on_the_results": {"notes": ["The formation energy is relative to fcc Sr (ferromagnetic in r²SCAN, unlike the real metal; the moments lower that metal by about 8 meV per Sr atom), hcp Mg, fcc Pd (ferromagnetic in r²SCAN, unlike the real metal; the moments lower that metal by about 10 meV per Pd atom) and α-Ga.", "No lower state came from starting with parallel or opposed spins."]}, "run_times": {"relaxation_and_ground_state": ["The learned potential PET-MAD, first guess at the structure, which DFT may not use (10 atoms): 21 s on 4 vCPUs (Intel Xeon).", "r²SCAN single point, 11 runs (10 atoms): from 12 s (196 k-points, light settings) to 33 s (192 k-points, spin-polarised, light settings) on 4 vCPUs (AMD EPYC), summing to 4.1 min.", "r²SCAN single point, 2 runs (20 atoms, spin-polarised, light settings): 16 s (98 k-points) and 29 s (96 k-points) on 16 vCPUs (AMD EPYC).", "r²SCAN relaxation (10 atoms, 196 k-points, 4 steps): 15 s on 16 vCPUs (AMD EPYC).", "r²SCAN single point with band energies (10 atoms, 256 k-points, bands at 121 k-points): 16 s on 16 vCPUs (AMD EPYC).", "Together these used 38 vCPU-minutes."]}}